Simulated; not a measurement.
{"material": "amorphous Al₀.₉Mg₀.₁O₁.₄₅ on Ge", "family": "amorphous insulators on silicon, germanium and other cubic channels", "design": {"channel": "Ge", "host": "Al", "guest": "Mg", "share": 0.1, "nitrogen": 0}, "what": "one periodic stack of amorphous Al₀.₉Mg₀.₁O₁.₄₅ and Ge(001), with two interfaces", "formula": "Al56Mg6Ge88O106", "method": "A stack is periodic, with two abrupt interfaces on Ge(001), and has no native oxide, interlayer, hydrogen or fixed charge. The insulator has just enough extra anions to take the electrons of the faces' cut bonds. The insulator was melted and quenched between the faces by the learned potential PET-MAD, with every mass set to 25 u, under restraints that keep the channel whole, its back bonds free of anions, the anions apart and the film unpolarised. Then r²SCAN relaxed it for up to about eight steps at one k-point, with the channel's inner planes held, and lined up the two sides by the potentials at their atoms. The insulator's edges are medians over 6 cells of the glass alone, which PET-MAD quenched and r²SCAN relaxed. They are from PBE0 with 1/ε∞ of exact exchange, in one snapshot of PET-MAD's zero-point and 300 K vibrations. The channel's edges are HSE06's at r²SCAN's lattice, with the valence edge raised as spin–orbit coupling raises r²SCAN's. The code is our DFT code, but for the channel's lattice and spin–orbit shift and the glass's ε∞, which are VASP's.", "check_against_measurements": {"summary": "This method failed its check, against internal photoemission from one group on 12 channels and photoemission from seven groups on silicon. Between channels, a change in the insulator's conduction edge over the channel's valence edge was 0.68 eV off (root mean square), where 0.5 was allowed and predicting no change gives 0.70. A change of insulator was 0.69 eV off for electrons, against 0.64, and 0.87 for holes, against 0.92. Without silica, both were about twice as far off as predicting no change. Against internal photoemission, the conduction edges of insulators other than silica lay 0.5 eV too low on silicon, on average, and 0.5 eV too high on germanium. Barriers for holes were 0.7 eV too high on average, and Al₂O₃'s and HfO₂'s on silicon 0.9 to 2.3 eV too high. Nine of the alloy channels weren't compared, SiGe among them. The channel's gap, which the barrier for electrons subtracts, is unchecked, as are the density, the permittivity and the bonds.", "properties": {}}, "caveats": ["The potential feels no long-range field, and it sets where the ions near the interface end up, and so the interface's dipole. Melting eight pairs again in r²SCAN moved their mean barriers by up to 0.7 eV, and the standard errors leave that out.", "A stack has a gap if r²SCAN gives it over 0.3 eV at its one k-point. The others are averaged in, and the mean is unsound if they are the majority.", "By our own rule, a cell is partly crystallised if its cations' strongest Bragg peak is over half a perfect crystal's. Glassy ones have 0.15 to 0.4 of it, and some lie between.", "The hybrid's gaps of these glasses can miss those of real films by about 2 eV either way. Silica's is 9.9 eV against a measured 8.9 (Afanas'ev and Stesmans, 2000)."], "against_photoemission": "This very pair wasn't compared. In the check's Al₂O₃ on Ge, the insulator's conduction edge over the channel's valence edge is 0.58 eV above one group's measured value, and the barrier for holes is 0.48 eV above what follows from that group's gap of the insulator. This design may miss by another amount.", "this_stack": {"electron_barrier_ev": 2.787, "hole_barrier_ev": 3.683, "r2scan_gap_at_one_k_point_ev": 0.64}, "mean_of_all_stacks": {"electron_barrier_ev": 2.926, "hole_barrier_ev": 3.541, "percent_with_a_gap": 90.0}, "partly_crystallised": false, "strongest_bragg_peak_of_the_cations": 0.173, "mean_atom_of_the_channel_faces": {"bonds_to_insulator_anions": 2.062, "bonds_to_insulator_cations": 0.188, "bonds_along_the_face": 0.0, "share_with_under_four_bonds": 0.0}, "largest_force_left_ev_angstrom": 0.099, "quench_ps": 13.8, "structure_from_learned_potential": {"lattice_angstrom": [[11.361, 0.0, 0.0], [0.0, 11.361, 0.0], [0.0, 0.0, 31.962]], "sites_fractional": [["Ge", 0.9788, 0.9894, 0.4391], ["Ge", 0.258, 0.2629, 0.4396], ["Ge", 0.9773, 0.4505, 0.45], ["Ge", 0.26, 0.7645, 0.4404], ["Ge", 0.4777, 0.9628, 0.4512], ["Ge", 0.7735, 0.2307, 0.4449], ["Ge", 0.4667, 0.4683, 0.442], ["Ge", 0.7877, 0.7627, 0.4483], ["Ge", 0.1223, 0.375, 0.3975], ["Ge", 0.3785, 0.1144, 0.4039], ["Ge", 0.1251, 0.8776, 0.398], ["Ge", 0.3697, 0.6183, 0.3988], ["Ge", 0.6309, 0.3667, 0.4056], ["Ge", 0.8717, 0.1177, 0.3921], ["Ge", 0.6285, 0.8659, 0.4056], ["Ge", 0.879, 0.6107, 0.4043], ["Ge", 0.0002, 0.2487, 0.3538], ["Ge", 0.2513, 0.0022, 0.3557], ["Ge", 0.999, 0.7435, 0.3572], ["Ge", 0.2455, 0.5005, 0.354], ["Ge", 0.503, 0.2447, 0.3588], ["Ge", 0.7396, 0.9907, 0.355], ["Ge", 0.5014, 0.7466, 0.3577], ["Ge", 0.7472, 0.497, 0.3582], ["Ge", 0.125, 0.125, 0.311], ["Ge", 0.375, 0.375, 0.311], ["Ge", 0.125, 0.625, 0.311], ["Ge", 0.375, 0.875, 0.311], ["Ge", 0.625, 0.125, 0.311], ["Ge", 0.875, 0.375, 0.311], ["Ge", 0.625, 0.625, 0.311], ["Ge", 0.875, 0.875, 0.311], ["Ge", 0.0, 0.0, 0.2666], ["Ge", 0.25, 0.25, 0.2666], ["Ge", 0.0, 0.5, 0.2666], ["Ge", 0.25, 0.75, 0.2666], ["Ge", 0.5, 0.0, 0.2666], ["Ge", 0.75, 0.25, 0.2666], ["Ge", 0.5, 0.5, 0.2666], ["Ge", 0.75, 0.75, 0.2666], ["Ge", 0.125, 0.375, 0.2222], ["Ge", 0.375, 0.125, 0.2222], ["Ge", 0.125, 0.875, 0.2222], ["Ge", 0.375, 0.625, 0.2222], ["Ge", 0.625, 0.375, 0.2222], ["Ge", 0.875, 0.125, 0.2222], ["Ge", 0.625, 0.875, 0.2222], ["Ge", 0.875, 0.625, 0.2222], ["Ge", 0.0, 0.25, 0.1777], ["Ge", 0.25, 0.0, 0.1777], ["Ge", 0.0, 0.75, 0.1777], ["Ge", 0.25, 0.5, 0.1777], ["Ge", 0.5, 0.25, 0.1777], ["Ge", 0.75, 0.0, 0.1777], ["Ge", 0.5, 0.75, 0.1777], ["Ge", 0.75, 0.5, 0.1777], ["Ge", 0.125, 0.125, 0.1333], ["Ge", 0.375, 0.375, 0.1333], ["Ge", 0.125, 0.625, 0.1333], ["Ge", 0.375, 0.875, 0.1333], ["Ge", 0.625, 0.125, 0.1333], ["Ge", 0.875, 0.375, 0.1333], ["Ge", 0.625, 0.625, 0.1333], ["Ge", 0.875, 0.875, 0.1333], ["Ge", 0.0028, 0.0024, 0.0873], ["Ge", 0.2524, 0.2517, 0.0902], ["Ge", 0.998, 0.506, 0.089], ["Ge", 0.2438, 0.7574, 0.0874], ["Ge", 0.5007, 0.0025, 0.0879], ["Ge", 0.745, 0.258, 0.0863], ["Ge", 0.5019, 0.5058, 0.0865], ["Ge", 0.7459, 0.7547, 0.0881], ["Ge", 0.1324, 0.3836, 0.049], ["Ge", 0.3923, 0.1478, 0.0455], ["Ge", 0.1372, 0.8922, 0.039], ["Ge", 0.3695, 0.633, 0.0441], ["Ge", 0.6321, 0.3941, 0.038], ["Ge", 0.8803, 0.1363, 0.0452], ["Ge", 0.619, 0.8759, 0.0415], ["Ge", 0.8793, 0.6385, 0.0454], ["Ge", 0.0312, 0.2466, 0.0051], ["Ge", 0.2793, 0.0285, 0.9984], ["Ge", 0.9762, 0.7913, 0.9996], ["Ge", 0.2512, 0.5021, 0.0022], ["Ge", 0.4721, 0.3042, 0.9947], ["Ge", 0.7522, 0.0122, 0.0038], ["Ge", 0.4693, 0.7664, 0.9928], ["Ge", 0.7879, 0.5002, 0.9962], ["Al", 0.3834, 0.9019, 0.7479], ["O", 0.193, 0.695, 0.6988], ["Al", 0.6968, 0.4054, 0.7604], ["O", 0.2714, 0.544, 0.7895], ["Al", 0.6262, 0.9601, 0.7996], ["O", 0.2731, 0.5161, 0.6179], ["O", 0.274, 0.936, 0.6448], ["Al", 0.1648, 0.7645, 0.5362], ["Mg", 0.9991, 0.9255, 0.9071], ["O", 0.2388, 0.2901, 0.6288], ["O", 0.4347, 0.6174, 0.5689], ["O", 0.1781, 0.5834, 0.9659], ["Al", 0.2331, 0.3248, 0.6913], ["Al", 0.8577, 0.1494, 0.8713], ["O", 0.6935, 0.9317, 0.8487], ["O", 0.497, 0.8765, 0.791], ["O", 0.6426, 0.7226, 0.5694], ["Al", 0.6957, 0.1365, 0.7463], ["Al", 0.7885, 0.705, 0.5481], ["Al", 0.5965, 0.5949, 0.5993], ["Al", 0.1942, 0.8461, 0.6824], ["O", 0.9355, 0.5013, 0.9062], ["O", 0.3885, 0.3561, 0.6824], ["Al", 0.2048, 0.6561, 0.7567], ["Al", 0.03, 0.0476, 0.7997], ["Al", 0.4299, 0.944, 0.6488], ["O", 0.7182, 0.1209, 0.4773], ["O", 0.4302, 0.1047, 0.638], ["Al", 0.7656, 0.5505, 0.8968], ["O", 0.022, 0.4897, 0.4994], ["O", 0.6042, 0.4672, 0.7968], ["Al", 0.0986, 0.2998, 0.7767], ["Al", 0.061, 0.8337, 0.8186], ["O", 0.9836, 0.3321, 0.7308], ["Al", 0.4683, 0.9205, 0.9267], ["O", 0.7582, 0.3518, 0.9412], ["Mg", 0.7257, 0.606, 0.8015], ["O", 0.0425, 0.2711, 0.9488], ["Al", 0.0289, 0.2154, 0.5014], ["Al", 0.0814, 0.5858, 0.6876], ["O", 0.5608, 0.6631, 0.828], ["Al", 0.2121, 0.6188, 0.8404], ["O", 0.8079, 0.509, 0.8442], ["O", 0.8146, 0.1485, 0.7054], ["O", 0.9113, 0.3023, 0.4687], ["O", 0.165, 0.7235, 0.8866], ["O", 0.2187, 0.3526, 0.7448], ["O", 0.9483, 0.1801, 0.6452], ["Al", 0.4975, 0.3067, 0.7192], ["O", 0.6948, 0.095, 0.9615], ["Al", 0.935, 0.7977, 0.6613], ["O", 0.9206, 0.4178, 0.9886], ["Al", 0.2573, 0.3736, 0.8669], ["Al", 0.0161, 0.533, 0.551], ["Al", 0.805, 0.8181, 0.8477], ["O", 0.843, 0.8873, 0.9869], ["Al", 0.5791, 0.1566, 0.6502], ["Al", 0.2465, 0.0172, 0.8655], ["O", 0.3377, 0.9095, 0.8917], ["O", 0.6758, 0.9693, 0.5557], ["Al", 0.8801, 0.5264, 0.6241], ["O", 0.9808, 0.9129, 0.779], ["Mg", 0.7836, 0.7753, 0.9423], ["O", 0.1496, 0.0742, 0.6048], ["Al", 0.9516, 0.47, 0.7568], ["O", 0.1058, 0.1425, 0.7663], ["O", 0.3632, 0.1235, 0.8514], ["Al", 0.2203, 0.0782, 0.737], ["O", 0.0921, 0.8901, 0.5512], ["O", 0.1415, 0.1276, 0.9905], ["Al", 0.4774, 0.4937, 0.5404], ["Al", 0.6826, 0.0113, 0.9007], ["O", 0.2284, 0.1627, 0.6913], ["O", 0.7601, 0.7124, 0.8852], ["O", 0.7568, 0.694, 0.4949], ["Al", 0.4003, 0.4241, 0.63], ["O", 0.6144, 0.4098, 0.7122], ["O", 0.151, 0.9636, 0.8259], ["O", 0.3387, 0.7513, 0.7634], ["O", 0.1297, 0.4416, 0.6737], ["O", 0.0038, 0.4058, 0.8046], ["O", 0.3966, 0.4213, 0.8435], ["O", 0.3575, 0.4011, 0.9801], ["O", 0.9191, 0.2911, 0.8822], ["Al", 0.5823, 0.327, 0.5779], ["Al", 0.2669, 0.1321, 0.6374], ["O", 0.3667, 0.3591, 0.4603], ["Al", 0.9159, 0.3624, 0.9342], ["Mg", 0.9452, 0.9431, 0.5286], ["O", 0.8308, 0.3996, 0.6616], ["O", 0.851, 0.0147, 0.9035], ["Al", 0.5694, 0.8602, 0.5633], ["O", 0.9556, 0.8339, 0.8577], ["Al", 0.4401, 0.7365, 0.8059], ["Mg", 0.0725, 0.6112, 0.9198], ["O", 0.8545, 0.8331, 0.5643], ["O", 0.2132, 0.9265, 0.7276], ["O", 0.9013, 0.0562, 0.574], ["Al", 0.289, 0.638, 0.5851], ["O", 0.1299, 0.7072, 0.8034], ["O", 0.0584, 0.5728, 0.7411], ["Al", 0.8987, 0.2777, 0.6887], ["O", 0.2731, 0.2693, 0.9069], ["O", 0.0165, 0.4519, 0.599], ["Mg", 0.582, 0.704, 0.8917], ["O", 0.7043, 0.1686, 0.8834], ["O", 0.6986, 0.0729, 0.6319], ["O", 0.1802, 0.7273, 0.4845], ["O", 0.9651, 0.6358, 0.6539], ["O", 0.4074, 0.9116, 0.9801], ["Al", 0.8337, 0.0711, 0.6592], ["O", 0.1292, 0.0543, 0.9013], ["O", 0.5195, 0.9836, 0.5042], ["O", 0.3528, 0.6927, 0.8495], ["O", 0.9803, 0.7664, 0.9446], ["O", 0.891, 0.7996, 0.7118], ["Al", 0.6321, 0.0852, 0.5212], ["O", 0.6248, 0.8682, 0.9259], ["O", 0.4378, 0.7406, 0.9315], ["O", 0.4526, 0.9055, 0.6999], ["O", 0.1695, 0.2287, 0.4813], ["O", 0.5776, 0.1046, 0.792], ["O", 0.4908, 0.8764, 0.6068], ["O", 0.0775, 0.8474, 0.6453], ["Al", 0.7944, 0.9578, 0.5918], ["Al", 0.1697, 0.1728, 0.935], ["Al", 0.5337, 0.502, 0.8429], ["O", 0.807, 0.514, 0.7555], ["O", 0.5743, 0.1736, 0.7062], ["O", 0.6079, 0.3046, 0.6321], ["O", 0.7275, 0.5668, 0.6309], ["Al", 0.1637, 0.9121, 0.6014], ["Al", 0.3095, 0.7584, 0.8969], ["O", 0.8531, 0.9221, 0.6429], ["Al", 0.6653, 0.4416, 0.6603], ["O", 0.2622, 0.7896, 0.5807], ["O", 0.3159, 0.096, 0.9477], ["Al", 0.1517, 0.4154, 0.62], ["O", 0.4306, 0.2905, 0.77], ["O", 0.7339, 0.9787, 0.7585], ["O", 0.8792, 0.5912, 0.5681], ["O", 0.4299, 0.3752, 0.576], ["O", 0.4942, 0.5335, 0.4895], ["O", 0.3494, 0.0554, 0.7662], ["Al", 0.0102, 0.1493, 0.5936], ["O", 0.7557, 0.5988, 0.9539], ["O", 0.924, 0.1198, 0.8249], ["O", 0.6037, 0.2108, 0.5471], ["O", 0.6067, 0.5277, 0.8907], ["O", 0.6224, 0.4733, 0.562], ["Al", 0.6694, 0.2315, 0.9321], ["O", 0.514, 0.2604, 0.9412], ["O", 0.3709, 0.8547, 0.4627], ["O", 0.1469, 0.6181, 0.557], ["O", 0.741, 0.2663, 0.7685], ["Al", 0.9329, 0.4242, 0.8532], ["Al", 0.845, 0.8637, 0.7567], ["Al", 0.4319, 0.1492, 0.7992], ["O", 0.0296, 0.2485, 0.5534], ["O", 0.2118, 0.3062, 0.8194], ["Al", 0.4095, 0.1681, 0.9083], ["O", 0.5209, 0.0538, 0.9066], ["O", 0.9942, 0.067, 0.4872], ["O", 0.7879, 0.7683, 0.7959], ["Al", 0.3164, 0.3924, 0.7888], ["O", 0.1672, 0.498, 0.872], ["O", 0.892, 0.876, 0.4657], ["O", 0.5218, 0.5177, 0.6406]]}, "structure_after_r2scan": {"lattice_angstrom": [[11.361, 0.0, 0.0], [0.0, 11.361, 0.0], [0.0, 0.0, 31.962]], "sites_fractional": [["Ge", 0.9802, 0.982, 0.4385], ["Ge", 0.2587, 0.2571, 0.439], ["Ge", 0.9792, 0.4464, 0.4498], ["Ge", 0.268, 0.764, 0.4413], ["Ge", 0.4761, 0.972, 0.4438], ["Ge", 0.7772, 0.2246, 0.4468], ["Ge", 0.4675, 0.4646, 0.4431], ["Ge", 0.7853, 0.7571, 0.4478], ["Ge", 0.1256, 0.3729, 0.398], ["Ge", 0.3724, 0.1135, 0.3995], ["Ge", 0.1281, 0.8719, 0.3987], ["Ge", 0.3726, 0.6157, 0.3996], ["Ge", 0.6328, 0.3645, 0.4074], ["Ge", 0.8734, 0.1145, 0.3929], ["Ge", 0.6315, 0.8667, 0.4048], ["Ge", 0.8778, 0.6063, 0.4042], ["Ge", 0.0003, 0.2488, 0.3539], ["Ge", 0.2471, 0.9985, 0.3538], ["Ge", 0.9986, 0.7415, 0.3571], ["Ge", 0.2463, 0.5007, 0.3539], ["Ge", 0.5025, 0.246, 0.3581], ["Ge", 0.7411, 0.9906, 0.3541], ["Ge", 0.5022, 0.7465, 0.3573], ["Ge", 0.7461, 0.4945, 0.3576], ["Ge", 0.125, 0.125, 0.311], ["Ge", 0.375, 0.375, 0.311], ["Ge", 0.125, 0.625, 0.311], ["Ge", 0.375, 0.875, 0.311], ["Ge", 0.625, 0.125, 0.311], ["Ge", 0.875, 0.375, 0.311], ["Ge", 0.625, 0.625, 0.311], ["Ge", 0.875, 0.875, 0.311], ["Ge", 0.0, 0.0, 0.2666], ["Ge", 0.25, 0.25, 0.2666], ["Ge", 0.0, 0.5, 0.2666], ["Ge", 0.25, 0.75, 0.2666], ["Ge", 0.5, 0.0, 0.2666], ["Ge", 0.75, 0.25, 0.2666], ["Ge", 0.5, 0.5, 0.2666], ["Ge", 0.75, 0.75, 0.2666], ["Ge", 0.125, 0.375, 0.2222], ["Ge", 0.375, 0.125, 0.2222], ["Ge", 0.125, 0.875, 0.2222], ["Ge", 0.375, 0.625, 0.2222], ["Ge", 0.625, 0.375, 0.2222], ["Ge", 0.875, 0.125, 0.2222], ["Ge", 0.625, 0.875, 0.2222], ["Ge", 0.875, 0.625, 0.2222], ["Ge", 0.0, 0.25, 0.1777], ["Ge", 0.25, 0.0, 0.1777], ["Ge", 0.0, 0.75, 0.1777], ["Ge", 0.25, 0.5, 0.1777], ["Ge", 0.5, 0.25, 0.1777], ["Ge", 0.75, 0.0, 0.1777], ["Ge", 0.5, 0.75, 0.1777], ["Ge", 0.75, 0.5, 0.1777], ["Ge", 0.125, 0.125, 0.1333], ["Ge", 0.375, 0.375, 0.1333], ["Ge", 0.125, 0.625, 0.1333], ["Ge", 0.375, 0.875, 0.1333], ["Ge", 0.625, 0.125, 0.1333], ["Ge", 0.875, 0.375, 0.1333], ["Ge", 0.625, 0.625, 0.1333], ["Ge", 0.875, 0.875, 0.1333], ["Ge", 0.0017, 0.0013, 0.0877], ["Ge", 0.25, 0.253, 0.0903], ["Ge", 0.9974, 0.5052, 0.0896], ["Ge", 0.2428, 0.7568, 0.0877], ["Ge", 0.499, 0.0015, 0.0884], ["Ge", 0.744, 0.2556, 0.087], ["Ge", 0.5024, 0.5029, 0.0873], ["Ge", 0.7447, 0.7538, 0.0888], ["Ge", 0.1256, 0.3802, 0.048], ["Ge", 0.3857, 0.1426, 0.0461], ["Ge", 0.1295, 0.8857, 0.0385], ["Ge", 0.3637, 0.6235, 0.046], ["Ge", 0.6269, 0.3859, 0.0381], ["Ge", 0.8739, 0.1298, 0.0455], ["Ge", 0.6128, 0.8696, 0.0422], ["Ge", 0.8737, 0.6324, 0.0461], ["Ge", 0.0217, 0.2405, 0.006], ["Ge", 0.27, 0.023, 0.0009], ["Ge", 0.9665, 0.7829, 0.0004], ["Ge", 0.2474, 0.4969, 0.002], ["Ge", 0.4645, 0.2957, 0.9956], ["Ge", 0.7454, 0.0025, 0.0051], ["Ge", 0.4562, 0.7603, 0.9959], ["Ge", 0.7812, 0.4925, 0.9983], ["Al", 0.3641, 0.8858, 0.7525], ["O", 0.179, 0.6784, 0.7014], ["Al", 0.6823, 0.3846, 0.7623], ["O", 0.2579, 0.5275, 0.7917], ["Al", 0.6087, 0.9448, 0.8017], ["O", 0.2621, 0.501, 0.6193], ["O", 0.2602, 0.9195, 0.6479], ["Al", 0.1595, 0.7542, 0.5375], ["Mg", 0.984, 0.9113, 0.9079], ["O", 0.2211, 0.2721, 0.6304], ["O", 0.4264, 0.6063, 0.5723], ["O", 0.1794, 0.5791, 0.9643], ["Al", 0.2181, 0.3081, 0.6926], ["Al", 0.842, 0.1332, 0.8726], ["O", 0.6777, 0.9156, 0.8504], ["O", 0.4788, 0.8606, 0.7954], ["O", 0.6389, 0.7036, 0.5732], ["Al", 0.6804, 0.1173, 0.7468], ["Al", 0.7791, 0.6948, 0.547], ["Al", 0.5893, 0.5776, 0.6024], ["Al", 0.1792, 0.8293, 0.685], ["O", 0.9213, 0.4859, 0.907], ["O", 0.374, 0.3405, 0.6836], ["Al", 0.1887, 0.6385, 0.7591], ["Al", 0.0155, 0.0287, 0.8015], ["Al", 0.4153, 0.9275, 0.6545], ["O", 0.7361, 0.119, 0.4834], ["O", 0.417, 0.0856, 0.6395], ["Al", 0.7506, 0.5355, 0.8982], ["O", 0.0094, 0.4939, 0.4998], ["O", 0.5904, 0.4459, 0.7989], ["Al", 0.0834, 0.282, 0.7782], ["Al", 0.0447, 0.8149, 0.8213], ["O", 0.9695, 0.3127, 0.7319], ["Al", 0.454, 0.9061, 0.9285], ["O", 0.7452, 0.3364, 0.9431], ["Mg", 0.7091, 0.5879, 0.8019], ["O", 0.0267, 0.2558, 0.9493], ["Al", 0.0309, 0.2072, 0.5016], ["Al", 0.0675, 0.5697, 0.6895], ["O", 0.5455, 0.6435, 0.8291], ["Al", 0.1985, 0.6032, 0.8426], ["O", 0.7923, 0.4948, 0.8456], ["O", 0.7998, 0.1273, 0.7054], ["O", 0.917, 0.2967, 0.4681], ["O", 0.1489, 0.7103, 0.8876], ["O", 0.203, 0.3356, 0.7462], ["O", 0.9357, 0.1611, 0.6457], ["Al", 0.4825, 0.2882, 0.7202], ["O", 0.6825, 0.0824, 0.9632], ["Al", 0.9195, 0.7834, 0.6615], ["O", 0.9108, 0.407, 0.989], ["Al", 0.243, 0.3578, 0.8684], ["Al", 0.0062, 0.526, 0.5524], ["Al", 0.7874, 0.8005, 0.8487], ["O", 0.8346, 0.8772, 0.9873], ["Al", 0.5667, 0.1398, 0.6506], ["Al", 0.2318, 0.9993, 0.8678], ["O", 0.3231, 0.8914, 0.8942], ["O", 0.6427, 0.954, 0.5549], ["Al", 0.8698, 0.5111, 0.6257], ["O", 0.9649, 0.8939, 0.7811], ["Mg", 0.7711, 0.7617, 0.9435], ["O", 0.1356, 0.0564, 0.6065], ["Al", 0.9359, 0.4504, 0.7576], ["O", 0.0898, 0.1248, 0.7682], ["O", 0.3476, 0.1068, 0.8539], ["Al", 0.2047, 0.0617, 0.7389], ["O", 0.0775, 0.8729, 0.5538], ["O", 0.1344, 0.1247, 0.9929], ["Al", 0.4668, 0.4831, 0.5426], ["Al", 0.6672, 0.9961, 0.9022], ["O", 0.2158, 0.1455, 0.6932], ["O", 0.7425, 0.6969, 0.8867], ["O", 0.7487, 0.6845, 0.4936], ["Al", 0.3903, 0.4114, 0.6321], ["O", 0.6001, 0.3908, 0.7142], ["O", 0.1348, 0.945, 0.8286], ["O", 0.3208, 0.7356, 0.7674], ["O", 0.1168, 0.4268, 0.6748], ["O", 0.9871, 0.3875, 0.8057], ["O", 0.3826, 0.4023, 0.8452], ["O", 0.3549, 0.3966, 0.9807], ["O", 0.9025, 0.2756, 0.883], ["Al", 0.5725, 0.3147, 0.5801], ["Al", 0.2524, 0.1147, 0.6391], ["O", 0.3742, 0.347, 0.4582], ["Al", 0.9012, 0.3473, 0.935], ["Mg", 0.9385, 0.9362, 0.5273], ["O", 0.8199, 0.3804, 0.6632], ["O", 0.8353, 0.9996, 0.9053], ["Al", 0.5626, 0.8357, 0.5741], ["O", 0.9373, 0.8162, 0.8597], ["Al", 0.4241, 0.7189, 0.8089], ["Mg", 0.0597, 0.5951, 0.9209], ["O", 0.8336, 0.8311, 0.5589], ["O", 0.1955, 0.9099, 0.7303], ["O", 0.8855, 0.0495, 0.572], ["Al", 0.2795, 0.6254, 0.5873], ["O", 0.1131, 0.6883, 0.8056], ["O", 0.0426, 0.5547, 0.7428], ["Al", 0.8856, 0.2571, 0.6897], ["O", 0.2587, 0.2552, 0.909], ["O", 0.0052, 0.4407, 0.5996], ["Mg", 0.565, 0.6857, 0.8936], ["O", 0.6893, 0.1532, 0.8848], ["O", 0.6857, 0.056, 0.6311], ["O", 0.1912, 0.728, 0.4863], ["O", 0.9518, 0.6211, 0.6561], ["O", 0.3956, 0.9027, 0.9825], ["Al", 0.8207, 0.0516, 0.6587], ["O", 0.1146, 0.038, 0.9036], ["O", 0.5032, 0.034, 0.492], ["O", 0.3406, 0.6741, 0.8537], ["O", 0.9685, 0.7512, 0.946], ["O", 0.8725, 0.7926, 0.7115], ["Al", 0.6239, 0.0822, 0.52], ["O", 0.6104, 0.8538, 0.9283], ["O", 0.4238, 0.7266, 0.9359], ["O", 0.4365, 0.8925, 0.7055], ["O", 0.1698, 0.2336, 0.4819], ["O", 0.5602, 0.0884, 0.7933], ["O", 0.4851, 0.846, 0.6174], ["O", 0.0642, 0.8304, 0.6473], ["Al", 0.7768, 0.9518, 0.5887], ["Al", 0.1558, 0.1585, 0.9364], ["Al", 0.5193, 0.4829, 0.8444], ["O", 0.7914, 0.4942, 0.7568], ["O", 0.5599, 0.1552, 0.7068], ["O", 0.5953, 0.289, 0.6344], ["O", 0.7184, 0.5482, 0.6336], ["Al", 0.15, 0.8957, 0.6038], ["Al", 0.2931, 0.7405, 0.9008], ["O", 0.8403, 0.9051, 0.6393], ["Al", 0.6557, 0.4233, 0.6629], ["O", 0.2533, 0.7777, 0.5832], ["O", 0.3019, 0.0803, 0.9488], ["Al", 0.1397, 0.4004, 0.6211], ["O", 0.4144, 0.2724, 0.771], ["O", 0.7165, 0.9611, 0.7605], ["O", 0.8705, 0.586, 0.5699], ["O", 0.4201, 0.363, 0.5781], ["O", 0.4796, 0.528, 0.492], ["O", 0.3301, 0.0386, 0.7699], ["Al", 0.9984, 0.1352, 0.5937], ["O", 0.7437, 0.5859, 0.9552], ["O", 0.9102, 0.0999, 0.8272], ["O", 0.6047, 0.1996, 0.551], ["O", 0.592, 0.5103, 0.8925], ["O", 0.6119, 0.4603, 0.5638], ["Al", 0.6565, 0.2169, 0.9335], ["O", 0.5011, 0.246, 0.9424], ["O", 0.3815, 0.8562, 0.46], ["O", 0.1404, 0.6068, 0.5578], ["O", 0.7278, 0.2456, 0.7694], ["Al", 0.9159, 0.4085, 0.8541], ["Al", 0.8288, 0.8478, 0.758], ["Al", 0.4153, 0.1331, 0.8013], ["O", 0.0278, 0.2344, 0.5542], ["O", 0.1961, 0.2906, 0.821], ["Al", 0.3953, 0.1536, 0.91], ["O", 0.5065, 0.0389, 0.9084], ["O", 0.0024, 0.0577, 0.4867], ["O", 0.7718, 0.7505, 0.7969], ["Al", 0.301, 0.3752, 0.79], ["O", 0.1546, 0.4832, 0.8743], ["O", 0.8927, 0.8684, 0.4649], ["O", 0.5128, 0.5017, 0.6432]]}, "definitions": "The barrier for holes is the channel's valence edge less the insulator's, and that for electrons is the insulator's conduction edge less the channel's. By our own rule, the glass's valence edge passes over one filled level for every 20 anions, which in oxides usually puts it 0.2 to 0.7 eV under the highest, and with nitrogen can put it further. Its conduction edge passes over up to as many empty levels that are spread over fewer than ten atoms.", "run_times": ["r²SCAN and HSE06 on the channel's crystal in our DFT code (8 atoms): 44 s on 16 vCPUs (Intel Xeon).", "melt, quench and vibrations of the glass with PET-MAD, 6 runs (125 atoms): 3,907 to 4,171 s each on 4 vCPUs (AMD EPYC).", "r²SCAN relaxation of the glass in our DFT code, 6 runs (125 atoms): 93 to 195 s each on 16 vCPUs (AMD EPYC).", "levels of the glass in our DFT code, once with HSE06 and twice with dielectric-dependent PBE0, 6 runs (125 atoms): 194 to 330 s each on 16 vCPUs (AMD EPYC).", "melt and quench of the insulator on the channel with PET-MAD, 10 runs (256 atoms): 741 to 1,658 s each on 16 vCPUs (AMD EPYC, Intel Xeon).", "r²SCAN relaxation of the stack in our DFT code, 10 runs (256 atoms): 198 to 446 s each on 16 vCPUs (AMD EPYC, Intel Xeon)."]}